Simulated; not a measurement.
{"formula": "MgCl2·10H2O", "space_group": "C2/m", "property": "orbital make-up of the electronic states", "method": {"name": "r²SCAN+rVV10, with Löwdin's projections of the states", "program": "our DFT code", "known_error": "In our tests on 61 crystals, our DFT code and VASP agreed within 0.05 eV on a centre and 1 point on a share nine times in ten, but another choice of orbitals often changes a share by 10 to 60% of itself, and typically moves a centre by 0.1 eV, or by 0.3 for an early metal's d and 0.7 for a metal's p."}, "notes": ["Our DFT code projects the states on free atoms' orbitals, made orthogonal by Löwdin's method, and our own script averages over energy, so counts and shares are approximate.", "A shell's centre is the mean energy of the middle 80% of its filled states, over all its element's atoms, and its marks are the means around their 10% and 90% points. Its count includes its share of the bonds, so a formally empty shell has one too.", "What a shell has below the lowest energy that is counted, as in the 2s bands of N, O and F, is left out, so its count can be short.", "Energies are from the valence-band top, and states are counted down to −12 eV. A shell may have gaps between its marks, so its centre is a mean and needn't be a level. Weight in a distant band can pull a mark far out, and the centre too.", "The shares of the highest filled and the lowest empty state are means over any states that are degenerate with them. Those within 0.3 eV can differ, since a flatter band nearby can outweigh that state.", "The rest of the states lies in shells that aren't named, such as most elements' outer s, or in no orbital, as between the atoms. At the lowest empty state it is so large that the named shells are a poor description. Most metals' empty p shells aren't projected on, so their neighbours' counts and shares take in part of that weight.", "The remaining notes are on the crystal's structure and ground state.", "In a crystal of molecules, the gap in r²SCAN+rVV10 was typically 35 to 45% narrower than by G₀W₀ in our tests."], "structure": {"cell": {"a": 10.521, "b": 7.475, "c": 7.856, "beta": 117.05}, "sites": [["Mg", "2a", 0, 0, 0], ["O", "4h", 0, 0.2428, 0.5], ["O", "4i", 0.0614, 0, 0.7861], ["O", "4i", 0.3903, 0, 0.0843], ["O", "8j", 0.1547, 0.1963, 0.1296], ["H", "4i", 0.3163, 0, 0.126], ["H", "4i", 0.4825, 0, 0.1989], ["H", "8j", 0.0472, 0.1016, 0.7], ["H", "8j", 0.0739, 0.3223, 0.4993], ["H", "8j", 0.1435, 0.3063, 0.0548], ["H", "8j", 0.1825, 0.2379, 0.2588], ["Cl", "4i", 0.296, 0, 0.5585]], "relaxed_in": "r²SCAN+rVV10", "starting_structure": "a calculated one from the Materials Cloud three-dimensional crystals database, as copied in the data set Massive Atomic Diversity"}, "values": {"filled_shells": {"O 2p": {"electrons_per_atom": 5.0, "centre_eV": -3.6, "lower_mark_eV": -7.1, "upper_mark_eV": -1.0}, "H 1s": {"electrons_per_atom": 0.4, "centre_eV": -6.46, "lower_mark_eV": -7.2, "upper_mark_eV": -3.5}, "Cl 3p": {"electrons_per_atom": 5.6, "centre_eV": -0.4, "lower_mark_eV": -1.5, "upper_mark_eV": -0.1}}, "shares_within_0.3_eV_of_the_valence_band_top_percent": {"Cl 3p": 81, "O 2p": 17, "H 1s": 1, "the rest": 1}, "shares_within_0.3_eV_of_the_conduction_band_bottom_percent": {"H 1s": 57, "O 2p": 3, "Cl 3p": 1, "the rest": 39}, "shares_of_the_highest_filled_state_percent": {"Cl 3p": 88, "O 2p": 11, "H 1s": 1}, "shares_of_the_lowest_empty_state_percent": {"H 1s": 57, "O 2p": 2, "Cl 3p": 1, "the rest": 40}}, "ground_state": {"method": "r²SCAN+rVV10", "program": "our DFT code", "energy_above_hull_meV_per_atom": 1, "magnetic_order": "none"}, "run_times": {"this_property": ["Our DFT code, r²SCAN+rVV10 single point with density of states (33 atoms, 100 k-points, 800-point k-mesh for the density of states): 40 s on 16 vCPUs (AMD EPYC)."]}}